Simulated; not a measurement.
{"material": "amorphous SiO₂/largely crystalline HfO₂ with an oxide layer of 75% Nb and 25% Ba", "family": "dipole layers between amorphous silica and largely crystalline hafnia", "design": {"dopant": "Nb", "codopant": "Ba", "share": 25}, "added_cations_1e14_per_cm2": {"Ba": 1.81, "Nb": 5.44}, "method": "Learned potentials made this structure. NEP89 quenched the two films, and PET-MAD relaxed them, and then, with every mass set to 25 u, melted the middle of the stack at 5000 K, held it at 3200 K for 4.5 ps, cooled it to 1400 K in 9 ps and then to 100 K, and relaxed it. r²SCAN at 500 eV (PAW, Γ point, dipole correction) then relaxed it for up to 12 steps, towards 0.12 eV/Å. Atoms tagged 0 stayed where the potentials put them, and those tagged 2 moved as one body. The undoped stacks' and crystalline oxides' values were calculated beforehand in the DFT code, with the same PAW files. A threshold shift is the vacuum step of a blank, which is the same stack with a layer of HfO₂, less this stack's.", "check_against_measurements": "This method missed its check: for six elements, differences between mean shifts were 0.32 V off, where 0.25 was allowed and predicting no change gives 0.44. That supports a large change's direction, and not its size. The other quantities are unchecked. No measured shift was compared for Ba. No measured shift was compared for Nb.", "limits": "There is no silicon channel, gate metal or fixed charge, and the layer was put at the interface by hand. The potentials have no explicit long-range electrostatics. PET-MAD's energies favour large dipoles more than r²SCAN's do, so it probably exaggerates differences between layers. The slab's free faces can set its gap. The melt's height is fixed by an assumed volume for each oxide, which the added thickness mostly repeats.", "note": "This is one small glass. Its step scatters from glass to glass by 0.6 to 1.2 V, depending on the layer, so only the mean of many is a prediction. A state's shares are as the DFT code divides it among the atoms, and another division would give other shares.", "zero_of_the_shifts": "The blank only adds HfO₂ to HfO₂, which should shift nothing, yet its vacuum step lies 0.26 ± 0.05 V from that of the stack with no layer, for an unknown cause. So the zero of these shifts is unsure by about that much, and those from the blank were mostly more negative than the measured ones.", "threshold_shift_of_all_cells_V": {"mean": -0.672, "standard_error": 0.066, "cells": 127, "mean_from_the_stack_with_no_layer": -0.406}, "r2SCAN": {"vacuum_step_hafnia_less_silica_eV": -1.263, "slab_gap_eV": 3.285, "highest_filled_state_shares": {"O": 0.96, "Si": 0.0, "Hf": 0.0, "Nb": 0.03, "Ba": 0.01}, "lowest_empty_state_shares": {"O": 0.31, "Si": 0.0, "Hf": 0.05, "Nb": 0.64, "Ba": 0.0}, "threshold_shift_V": 0.237, "largest_force_left_eV_per_angstrom": 0.365, "dopants": {"Ba": {"effective_coordination_number": 5.22, "oxygen_bond_angstrom": 2.684, "share_of_its_oxygens_on_Si": 0.15, "share_of_its_oxygens_on_Hf": 0.38}, "Nb": {"effective_coordination_number": 4.03, "oxygen_bond_angstrom": 1.893, "share_of_its_oxygens_on_Si": 0.0, "share_of_its_oxygens_on_Hf": 0.57}}, "Si_O_Si_bridges": 48, "oxygens_on_one_Si": 0, "O_O_bonds": 0}, "structure_from_the_learned_potentials": {"cell_angstrom": [10.5, 10.5, 30.0], "elements": "O Si O Si O O O O O O Si O Si O O O O Si O Si O O O Si O O Si O O O O Si Si Si O O Si O Si O O O O O O O Si Si Si O Si O Si Si O Si O O O O Si O Si Si O O O O O O Si O O Hf O O O O O O O Hf O O Hf O O Hf Hf Hf Hf O O O O O Hf O O O O O Hf O Hf Hf Hf O Hf O Hf Hf O O O Hf O Hf Hf O O O O Hf O O O O O O Hf O O Hf O O Hf O O Hf Hf O O O O O Nb O O Ba O O Ba O O O Nb O Nb O O Nb O O Nb O O Nb O", "tags": "1000110001011011010110111001100111110001110011100010011110000100000001001121121222111222111222112121122121211221121121122122122221122211211222111111111111111111111111111", "positions_angstrom": [[1.111, 3.058, 10.35], [8.499, 0.38, 6.534], [6.005, 5.307, 8.127], [9.253, 5.872, 7.07], [6.964, 2.182, 12.16], [6.924, 3.854, 10.123], [2.183, 1.842, 8.315], [8.112, 10.235, 7.978], [0.698, 2.908, 6.395], [6.069, 9.082, 9.46], [9.8, 2.844, 7.242], [9.369, 5.58, 10.499], [0.977, 1.783, 9.388], [5.594, 0.103, 7.508], [2.862, 3.488, 12.109], [9.039, 0.779, 11.506], [1.512, 9.627, 7.984], [6.365, 8.587, 10.963], [10.091, 1.973, 8.578], [9.053, 7.065, 9.951], [4.354, 3.935, 9.865], [7.318, 10.379, 5.522], [6.88, 0.995, 9.848], [4.002, 4.397, 11.394], [6.796, 9.897, 11.898], [7.854, 5.862, 6.237], [1.434, 7.113, 6.22], [0.17, 9.526, 12.548], [2.988, 8.263, 9.884], [1.994, 0.681, 5.955], [9.397, 4.352, 7.608], [0.422, 7.994, 11.996], [0.107, 0.461, 11.776], [1.275, 3.147, 11.958], [10.066, 6.763, 12.695], [4.937, 8.06, 11.642], [5.011, 2.874, 6.32], [5.503, 6.865, 6.019], [4.252, 7.87, 6.027], [7.65, 7.582, 10.714], [2.054, 7.833, 12.159], [0.875, 0.459, 10.334], [9.069, 6.907, 8.333], [4.816, 9.271, 5.311], [10.301, 8.01, 10.46], [3.503, 5.924, 11.231], [6.875, 3.778, 11.768], [2.5, 8.381, 8.376], [2.096, 2.129, 6.711], [8.59, 2.023, 6.512], [3.385, 7.515, 11.259], [5.71, 4.23, 5.738], [5.738, 3.947, 9.003], [9.532, 5.3, 12.09], [8.062, 4.658, 12.474], [7.437, 0.85, 11.372], [0.162, 4.216, 12.404], [1.685, 7.072, 7.84], [0.053, 6.23, 6.102], [9.991, 10.393, 6.228], [1.025, 9.971, 6.454], [5.406, 4.317, 12.232], [6.66, 10.376, 8.69], [6.28, 5.552, 6.526], [3.852, 8.416, 7.494], [5.303, 1.534, 5.438], [3.381, 3.003, 6.286], [5.571, 2.79, 7.864], [1.128, 8.597, 5.625], [0.828, 1.686, 12.609], [5.718, 0.02, 5.885], [2.946, 6.941, 5.534], [1.918, 4.985, 14.153], [8.249, 9.323, 19.204], [6.479, 9.228, 22.869], [8.793, 8.668, 17.197], [1.313, 0.207, 20.71], [6.477, 3.981, 22.87], [3.21, 7.555, 15.224], [8.23, 3.655, 24.681], [8.229, 8.906, 24.682], [4.727, 5.095, 23.164], [1.261, 7.914, 21.159], [8.177, 7.931, 20.692], [9.904, 1.635, 20.46], [9.978, 9.229, 22.865], [1.236, 1.212, 24.629], [8.228, 10.344, 23.156], [1.234, 4.264, 19.451], [3.019, 1.58, 20.547], [8.457, 4.418, 19.048], [9.981, 1.254, 22.674], [4.73, 1.212, 24.628], [2.976, 3.982, 22.871], [6.431, 5.096, 19.064], [8.253, 6.017, 17.581], [4.73, 10.343, 23.156], [4.704, 0.166, 21.017], [1.226, 3.653, 24.689], [7.745, 3.04, 17.634], [3.817, 1.016, 15.791], [6.478, 6.505, 22.679], [2.978, 7.759, 24.26], [10.221, 5.783, 18.946], [2.978, 2.506, 24.256], [4.508, 4.361, 19.156], [9.979, 2.508, 24.257], [2.829, 8.398, 19.152], [1.252, 9.748, 18.84], [1.224, 8.906, 24.683], [1.228, 5.093, 23.163], [10.093, 6.955, 20.696], [6.517, 0.074, 19.006], [2.981, 1.259, 22.668], [8.246, 0.146, 21.008], [2.974, 7.031, 20.703], [4.724, 3.653, 24.684], [6.493, 6.664, 20.518], [4.782, 9.332, 19.112], [9.982, 3.978, 22.87], [8.221, 1.216, 24.626], [1.054, 5.365, 21.104], [1.234, 6.465, 24.632], [1.227, 10.345, 23.155], [6.515, 7.903, 18.722], [2.983, 6.509, 22.676], [2.977, 9.233, 22.874], [9.978, 6.504, 22.679], [8.23, 6.464, 24.634], [6.507, 7.662, 15.7], [6.484, 1.39, 20.584], [6.477, 1.255, 22.67], [4.73, 8.902, 24.682], [6.479, 7.756, 24.261], [1.202, 2.707, 20.831], [8.305, 5.392, 20.905], [9.979, 7.761, 24.258], [4.795, 5.4, 21.022], [4.84, 7.952, 20.658], [6.476, 2.507, 24.254], [8.23, 5.094, 23.161], [4.729, 6.462, 24.638], [2.805, 3.018, 18.966], [4.909, 2.699, 20.369], [9.735, 0.352, 18.912], [1.184, 8.347, 17.172], [2.996, 7.359, 16.938], [10.212, 6.479, 15.667], [2.884, 5.537, 19.386], [9.618, 1.472, 16.279], [1.941, 3.135, 16.389], [6.403, 4.865, 15.842], [5.063, 9.561, 14.781], [6.814, 1.713, 15.333], [3.36, 0.468, 18.85], [10.183, 8.398, 19.229], [0.953, 4.766, 15.568], [1.762, 5.78, 17.133], [6.435, 6.483, 16.989], [4.803, 2.961, 17.489], [9.988, 3.68, 15.357], [2.912, 1.759, 17.125], [4.561, 6.106, 17.522], [1.369, 0.615, 17.338], [6.373, 3.07, 16.409], [8.059, 2.682, 20.362], [4.348, 8.85, 17.215], [9.993, 7.247, 17.281], [10.098, 3.157, 18.917]]}, "structure_after_r2SCAN": {"cell_angstrom": [10.5, 10.5, 30.0], "elements": "O Si O Si O O O O O O Si O Si O O O O Si O Si O O O Si O O Si O O O O Si Si Si O O Si O Si O O O O O O O Si Si Si O Si O Si Si O Si O O O O Si O Si Si O O O O O O Si O O Hf O O O O O O O Hf O O Hf O O Hf Hf Hf Hf O O O O O Hf O O O O O Hf O Hf Hf Hf O Hf O Hf Hf O O O Hf O Hf Hf O O O O Hf O O O O O O Hf O O Hf O O Hf O O Hf Hf O O O O O Nb O O Ba O O Ba O O O Nb O Nb O O Nb O O Nb O O Nb O", "tags": "1000110001011011010110111001100111110001110011100010011110000100000001001121121222111222111222112121122121211221121121122122122221122211211222111111111111111111111111111", "positions_angstrom": [[1.114, 3.097, 10.345], [8.499, 0.38, 6.534], [6.005, 5.307, 8.127], [9.253, 5.872, 7.07], [7.001, 2.175, 12.162], [6.956, 3.851, 10.103], [2.183, 1.842, 8.315], [8.112, 10.235, 7.978], [0.698, 2.908, 6.395], [6.113, 9.085, 9.466], [9.8, 2.844, 7.242], [9.448, 5.582, 10.516], [0.982, 1.81, 9.386], [5.594, 0.103, 7.508], [2.878, 3.589, 12.158], [9.089, 0.848, 11.528], [1.512, 9.627, 7.984], [6.397, 8.576, 10.97], [10.091, 1.973, 8.578], [9.075, 7.057, 9.955], [4.384, 3.882, 9.901], [7.318, 10.379, 5.522], [6.903, 1.032, 9.812], [4.044, 4.462, 11.404], [6.906, 9.909, 11.85], [7.854, 5.862, 6.237], [1.434, 7.113, 6.22], [0.218, 9.556, 12.524], [2.979, 8.304, 9.888], [1.994, 0.681, 5.955], [9.397, 4.352, 7.608], [0.443, 8.014, 11.987], [0.16, 0.496, 11.781], [1.314, 3.195, 11.942], [10.069, 6.804, 12.715], [4.971, 8.051, 11.584], [5.011, 2.874, 6.32], [5.503, 6.865, 6.019], [4.252, 7.87, 6.027], [7.668, 7.547, 10.713], [2.055, 7.791, 12.13], [0.91, 0.495, 10.338], [9.069, 6.907, 8.333], [4.816, 9.271, 5.311], [10.303, 8.028, 10.459], [3.535, 5.944, 11.042], [6.916, 3.789, 11.745], [2.5, 8.381, 8.376], [2.096, 2.129, 6.711], [8.59, 2.023, 6.512], [3.419, 7.526, 11.25], [5.71, 4.23, 5.738], [5.738, 3.947, 9.003], [9.588, 5.329, 12.114], [8.13, 4.628, 12.464], [7.488, 0.865, 11.308], [0.269, 4.293, 12.489], [1.685, 7.072, 7.84], [0.053, 6.23, 6.102], [9.991, 10.393, 6.228], [1.025, 9.971, 6.454], [5.462, 4.344, 12.213], [6.66, 10.376, 8.69], [6.28, 5.552, 6.526], [3.852, 8.416, 7.494], [5.303, 1.534, 5.438], [3.381, 3.003, 6.286], [5.571, 2.79, 7.864], [1.128, 8.597, 5.625], [0.889, 1.732, 12.605], [5.718, 0.02, 5.885], [2.946, 6.941, 5.534], [3.645, 6.02, 13.799], [10.41, 10.675, 19.203], [8.668, 10.595, 22.828], [10.966, 10.071, 17.128], [3.51, 1.55, 20.667], [8.665, 5.348, 22.83], [5.418, 8.973, 15.12], [10.418, 5.022, 24.641], [10.417, 10.273, 24.642], [6.915, 6.462, 23.123], [3.437, 9.264, 21.044], [10.351, 9.272, 20.68], [12.084, 2.967, 20.438], [12.166, 10.596, 22.825], [3.424, 2.58, 24.588], [10.416, 11.711, 23.115], [3.406, 5.569, 19.45], [5.229, 2.918, 20.498], [10.632, 5.736, 19.014], [12.169, 2.621, 22.634], [6.918, 2.58, 24.588], [5.164, 5.349, 22.83], [8.614, 6.431, 19.058], [10.443, 7.374, 17.582], [6.918, 11.71, 23.116], [6.889, 1.535, 20.99], [3.414, 5.02, 24.648], [9.872, 4.345, 17.656], [5.95, 2.408, 15.745], [8.667, 7.872, 22.639], [5.166, 9.126, 24.22], [12.466, 7.101, 18.862], [5.166, 3.873, 24.215], [6.668, 5.734, 19.06], [12.167, 3.875, 24.216], [5.046, 9.76, 19.129], [3.418, 11.005, 18.857], [3.412, 10.273, 24.642], [3.416, 6.46, 23.123], [12.273, 8.272, 20.637], [8.702, 1.432, 18.977], [5.169, 2.626, 22.628], [10.423, 1.495, 20.977], [5.164, 8.351, 20.636], [6.912, 5.02, 24.644], [8.67, 8.015, 20.478], [6.97, 10.676, 19.044], [12.17, 5.345, 22.829], [10.409, 2.583, 24.586], [3.267, 6.72, 21.07], [3.423, 7.832, 24.592], [3.415, 11.712, 23.115], [8.727, 9.243, 18.684], [5.171, 7.876, 22.636], [5.165, 10.6, 22.833], [12.166, 7.872, 22.638], [10.418, 7.832, 24.594], [8.729, 8.994, 15.636], [8.655, 2.757, 20.547], [8.665, 2.622, 22.63], [6.918, 10.269, 24.642], [8.667, 9.124, 24.22], [3.396, 4.044, 20.825], [10.522, 6.738, 20.852], [12.167, 9.128, 24.218], [6.917, 6.766, 20.957], [7.038, 9.296, 20.606], [8.664, 3.874, 24.213], [10.418, 6.462, 23.121], [6.917, 7.829, 24.598], [4.969, 4.357, 18.916], [7.097, 4.058, 20.286], [11.905, 1.677, 18.904], [3.379, 9.546, 17.192], [5.178, 8.649, 16.812], [12.4, 7.797, 15.638], [5.011, 6.903, 19.244], [11.756, 2.757, 16.367], [3.957, 4.38, 16.319], [8.639, 6.204, 15.833], [7.251, 10.953, 14.809], [8.972, 3.026, 15.328], [5.6, 1.841, 18.798], [12.304, 9.706, 19.166], [3.009, 6.005, 15.408], [4.177, 7.016, 16.732], [8.627, 7.852, 16.945], [6.93, 4.355, 17.4], [11.971, 5.038, 15.486], [5.033, 3.088, 17.09], [6.79, 7.446, 17.488], [3.558, 1.85, 17.345], [8.542, 4.406, 16.38], [10.242, 4.03, 20.351], [6.574, 10.164, 17.174], [12.096, 8.602, 17.224], [12.272, 4.468, 18.912]]}, "run_times": ["melt and quench of 2 cells with the learned potential PET-MAD, 64 runs (169 atoms): 2,236 to 5,344 s each on 4 vCPUs (AMD EPYC, Intel Xeon).", "r²SCAN relaxation, 127 runs (169 atoms): 127 to 1,087 s each on 16 vCPUs (AMD EPYC, Intel Xeon).", "HSE06 single point, 4 runs (169 atoms): 777 to 958 s each on 16 vCPUs (Intel Xeon)."]}